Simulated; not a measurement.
{"formula": "Hg2OsCl8", "space_group": "C2/m", "property": "magnetic ground state among collinear orders", "method": {"name": "r²SCAN+rVV10", "program": "dft", "known_error": "On insulators without a U in our tests, it told rightly whether a magnet has a net moment or is an antiferromagnet in 124 of 135, missed measured ordered moments by 0.4 μB on average, and gave an order to 9 of 22 that really have none. Its competing phases and elements may have used any of our builds. Put on one zero, their energies agreed within 0.13 meV per atom in nine of ten, but about one magnetic run in fifty ended in another state."}, "notes": ["The moments are spins alone, and a site's is that within a sphere whose radius is about 0.4 of its atom's shortest bond. That holds only a third to three quarters of a 4d or 5d ion's spin.", "A label such as Cl1 counts that element's sites, in the structure's order.", "The values with spin–orbit coupling rest on a further run, with no atom moved and the spins started along c. All the others leave it out.", "Without a U, the gap in r²SCAN+rVV10 of a compound with moments on an open d shell can be several times too narrow.", "With spin–orbit coupling a gap in r²SCAN+rVV10 is usually too narrow, so it needn't be nearer the real one than the gap without.", "The magnetic orders were compared without spin–orbit coupling, which is strong on Os, and can change which is lowest."], "caution": "Some of these results are doubtful; see the notes after them.", "values": {"magnetic_order": "antiferromagnetic", "kind_of_order_is_decided_in_this_method": true, "net_moment_μB_per_formula_unit": 0.0, "site_moments_μB": {"Os": [1.1, -1.1], "Cl1": [0.15, -0.15]}, "with_spin_orbit": {"sizes_of_spin_moments_μB": {"Os": 1.06, "Cl": {"from": 0.0, "to": 0.15}}}, "without_it_on_the_same_k_points": {"sizes_of_spin_moments_μB": {"Os": 1.09, "Cl": {"from": 0.0, "to": 0.15}}}, "list_of_orders": [{"order": "the ground state's order (spins opposed in all of the Os–Os pairs at 6.60 Å and all at 7.20 Å)", "energy_meV_per_magnetic_atom": -10.7}, {"order": "spins opposed in all of the Os–Os pairs at 6.60 Å and half at 7.20 Å", "energy_meV_per_magnetic_atom": -10.6}, {"order": "spins opposed in all of the Os–Os pairs at 6.60 Å and none at 7.20 Å", "energy_meV_per_magnetic_atom": -8.1}, {"order": "spins opposed in none of the Os–Os pairs at 6.60 Å and all at 7.20 Å", "energy_meV_per_magnetic_atom": -2.5}, {"order": "parallel spins", "energy_meV_per_magnetic_atom": 0}]}, "structure": {"cell": {"a": 11.342, "b": 8.893, "c": 6.574, "beta": 116.73}, "sites": [["Hg", "4i", 0.3386, 0, 0.4965], ["Os", "2a", 0, 0, 0], ["Cl", "4i", 0.1108, 0, 0.7847], ["Cl", "4i", 0.5557, 0, 0.8059], ["Cl", "8j", 0.1486, 0.1796, 0.2418]], "relaxed_in": "r²SCAN+rVV10", "starting_structure": "a calculated one from the Alexandria database"}, "ground_state": {"method": "r²SCAN+rVV10", "program": "dft", "energy_above_hull_meV_per_atom": 50}, "notes_on_the_results": {"notes": ["By their coarse meshes of k-points, the list's energies can be several meV off.", "The crystal's relaxation moved far from the starting structure.", "Spins are opposed in all of the Os–Os pairs at 6.57 Å and in all at 7.21 Å. With its spins parallel, the net moment is 2.00 μB per formula unit, which counts the spin outside the spheres too.", "This is the lowest state found from 11 collinear starts. The list's distances and energies, per Os, are from rougher runs with fewer k-points, on the structure relaxed from parallel spins. With the two compared states relaxed and with the full k-points, this state lies 11.5 meV per Os below parallel spins. The list leaves out further states, from −0.9 up.", "By the formula's charges, its Os has four 5d electrons, and in an octahedron spin–orbit coupling usually leaves such an ion with no moment (J = 0). So the real crystal may well have no moments on Os, and no order of them. In our tests K₂OsBr₆ and Ba₂YIrO₆ kept their moments even with the coupling, though both are really non-magnetic (Warzanowski et al., doi:10.1103/PhysRevB.108.125120, 2023; and Hammerath et al., arXiv:1707.06027, 2017)."]}}